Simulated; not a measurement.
{"formula": "Li2Fe(CO3)(PO4)", "space_group": "P-1", "property": "orbital make-up of the electronic states", "method": {"name": "r²SCAN+U (U = 2.5 eV on Fe), with Löwdin's projections of the states", "program": "our DFT code", "known_error": "In our tests on eleven compounds of Cr to Ni, VASP's U, which acts on other orbitals than our DFT code's, gave the d states 1 to 9 points more of the valence edge, in one made the lowest empty state another band's, and moved the d states' centre up by up to 0.4 eV and the anion's p down by up to 0.6 in the five where those were compared, while another choice of orbitals often changes a share by 10 to 60% of itself."}, "notes": ["Our DFT code projects the states on free atoms' orbitals, made orthogonal by Löwdin's method, and our own script averages over energy, so counts and shares are approximate.", "A shell's centre is the mean energy of the middle 80% of its filled states, over all its element's atoms, and its marks are the means around their 10% and 90% points. Its count includes its share of the bonds, so a formally empty shell has one too.", "What a shell has below the lowest energy that is counted, as in the 2s bands of N, O and F, is left out, so its count can be short.", "Energies are from the valence-band top, and states are counted down to −12 eV. A shell may have gaps between its marks, so its centre is a mean and needn't be a level. Weight in a distant band can pull a mark far out, and the centre too.", "The U lowers the filled states of the shell that it acts on and raises the empty ones, so these figures depend on its size.", "The shares of the highest filled and the lowest empty state are means over any states that are degenerate with them. Those within 0.3 eV can differ, since a flatter band nearby can outweigh that state.", "The rest of the states lies in shells that aren't named, such as most elements' outer s, or in no orbital, as between the atoms. Most metals' empty p shells aren't projected on, so their neighbours' counts and shares take in part of that weight.", "The remaining notes are on the crystal's structure and ground state.", "In our tests on oxides, the gap in r²SCAN with a U missed measured ones by 0.5 eV on average, and was about as often too wide as too narrow.", "r²SCAN+U can choose the wrong magnetic order, or give one to a crystal that really has none."], "structure": {"cell": {"a": 4.968, "b": 6.26, "c": 8.419, "alpha": 95.87, "beta": 92.4, "gamma": 94.46}, "sites": [["Li", "2i", 0.1597, 0.0276, 0.2086], ["Li", "2i", 0.2525, 0.5364, 0.2287], ["Fe", "2i", 0.3084, 0.7507, 0.6481], ["C", "2i", 0.2487, 0.7486, 0.9395], ["P", "2i", 0.2074, 0.2416, 0.5795], ["O", "2i", 0.0466, 0.7108, 0.8304], ["O", "2i", 0.0873, 0.6984, 0.4439], ["O", "2i", 0.2093, 0.7531, 0.0858], ["O", "2i", 0.2085, 0.0556, 0.6837], ["O", "2i", 0.3214, 0.174, 0.415], ["O", "2i", 0.3823, 0.4398, 0.6585], ["O", "2i", 0.4811, 0.7827, 0.8808]], "relaxed_in": "r²SCAN+U (U = 2.5 eV on Fe)", "starting_structure": "a calculated one from the Materials Project"}, "values": {"filled_shells": {"Fe 3d": {"electrons_per_atom": 5.6, "centre_eV": -5.94, "lower_mark_eV": -7.7, "upper_mark_eV": -2.1}, "C 2p": {"electrons_per_atom": 1.4, "centre_eV": -5.93, "lower_mark_eV": -7.0, "upper_mark_eV": -5.0}, "P 3p": {"electrons_per_atom": 1.0, "centre_eV": -5.63, "lower_mark_eV": -7.2, "upper_mark_eV": -3.1}, "O 2p": {"electrons_per_atom": 5.0, "centre_eV": -3.32, "lower_mark_eV": -7.1, "upper_mark_eV": -0.9}}, "shares_within_0.3_eV_of_the_valence_band_top_percent": {"O 2p": 91, "Fe 3d": 7, "the rest": 1}, "shares_within_0.3_eV_of_the_conduction_band_bottom_percent": {"Fe 3d": 91, "O 2p": 7, "the rest": 1}, "shares_of_the_highest_filled_state_percent": {"O 2p": 92, "Fe 3d": 7, "the rest": 1}, "shares_of_the_lowest_empty_state_percent": {"Fe 3d": 92, "O 2p": 6, "P 3p": 1, "the rest": 1}}, "ground_state": {"method": "r²SCAN+U", "program": "our DFT code", "energy_above_hull_meV_per_atom": 15, "magnetic_order": "antiferromagnetic"}, "run_times": {"this_property": ["Our DFT code, r²SCAN+U single point with density of states (48 atoms, 45 k-points, 385-point k-mesh for the density of states, spin-polarised): 4.8 min on 16 vCPUs (Intel Xeon)."]}}